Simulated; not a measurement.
{"formula": "BaBiBSe4", "space_group": "P2_1/m", "property": "Bader charges", "method": {"name": "r²SCAN+rVV10, with Bader's analysis of the density", "program": "our DFT code", "known_error": "In our tests on over 100 crystals, our DFT code's and VASP's mean charges of an element differed by 0.01 e in the median, and by about 0.3 e at most, in perchlorates, where our DFT code's match a calculation with all the electrons."}, "notes": ["Sites are numbered by element in the order of the structure's list, and are given only where an element's atoms differ by 0.05 e or more.", "A Bader charge is not an oxidation state: in a salt it's usually smaller, and in an alloy it also counts how the atoms share the space.", "Our own script averages the atoms' charges, and gives any maximum of the density on a bond between two like atoms of a non-metal or metalloid to those atoms.", "The values leave out spin–orbit coupling.", "The remaining notes are on the crystal's structure and ground state.", "Without spin–orbit coupling, the gap in r²SCAN+rVV10 of a compound of Pb, Bi or Po can be far wider than the real one, as it is in PbTe and Bi₂Te₃.", "With spin–orbit coupling a gap in r²SCAN+rVV10 is usually too narrow, so it needn't be nearer the real one than the gap without."], "values": {"mean_charges_e": {"Ba": 1.47, "Bi": 1.21, "B": 0.85, "Se": -0.88}, "charges_of_unlike_sites_e": {"Se1": -0.82, "Se2": -0.99, "Se3": -0.86}, "mean_basin_volumes_Å3": {"Ba": 27.4, "Bi": 23.1, "B": 6.5, "Se": 31.1}}, "structure": {"cell": {"a": 6.606, "b": 6.713, "c": 8.621, "beta": 108.46}, "sites": [["Ba", "2e", 0.2136, 0.25, 0.4286], ["Bi", "2e", 0.2605, 0.25, 0.9582], ["B", "2e", 0.707, 0.25, 0.8086], ["Se", "2e", 0.8906, 0.25, 0.0549], ["Se", "2e", 0.8985, 0.25, 0.6555], ["Se", "4f", 0.4911, 0.5062, 0.2372]], "relaxed_in": "r²SCAN+rVV10", "starting_structure": "a calculated one from the Alexandria database"}, "ground_state": {"method": "r²SCAN+rVV10", "program": "our DFT code", "energy_above_hull_meV_per_atom": 42, "magnetic_order": "none"}, "run_times": {"this_property": ["Our DFT code, r²SCAN+rVV10 single point with Bader charges (14 atoms, 120 k-points): 17 s on 16 vCPUs (AMD EPYC)."]}}